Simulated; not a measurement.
{"formula": "CdSe", "space_group": "P6_3mc", "property": "point defect", "of": {"defect": "Se on Cd's site"}, "method": {"name": "DD-RSH-CAM supercell at one k-point, with the atoms relaxed from where r²SCAN+rVV10 left them after a search in PBEsol, and corrected for its size, with r²SCAN+rVV10's changes of energy in a larger supercell of 96 atoms", "program": "VASP 6.6.1, with our DFT code for the band gap and the permittivities, and pydefect 0.10.1 for the correction", "known_error": "This sort of defect wasn't checked systematically, but donors' levels deeper than 0.1 eV were 0.4 eV from measured ones on average, and anion vacancies' 0.2 eV; those tests had no larger supercell and no relaxation in the hybrid."}, "notes": ["Charges from +4 to −2 were calculated, in a supercell of 48 atoms whose images lie 11.1 Å apart. There, at one mean-value k-point, away from Γ, VASP relaxed 31 defect structures with PBEsol, and then, with r²SCAN+rVV10, the best at each charge that the defect held. A relaxation stops, often at its first step in the second functional, once it is predicted to gain under 4 meV more in the first or 8 meV in the second, and that gain is counted. One that runs out of steps may have up to 50 meV left. The size correction (after Kumagai and Oba) uses a static permittivity of 9.4 to 9.9 by axis."], "caution": "Some of these results are doubtful; see the notes after them.", "structure": {"cell": {"a": 4.317, "c": 7.042}, "sites": [["Cd", "2b", "1/3", "2/3", 0], ["Se", "2b", "1/3", "2/3", 0.3757]], "relaxed_in": "r²SCAN+rVV10", "starting_structure": "a measured one from the Crystallography Open Database"}, "values": {"host_band_gap_eV": 2.1, "stable_charges": [2, 1, 0, -2], "further_charges_may_be_stable": true, "transition_levels": [{"charges": "+2/+1", "above_valence_band_eV": 0.45, "below_conduction_band_eV": 1.65}, {"charges": "+1/0", "above_valence_band_eV": 0.72, "below_conduction_band_eV": 1.38}, {"charges": "0/-2", "above_valence_band_eV": 2.06, "below_conduction_band_eV": 0.05}], "capture_of_a_carrier": {"charge_before": 1, "captures": "electron", "zero_phonon_line_eV": 1.38, "relaxation_energy_eV": 0.61, "mean_phonon_energy_meV": 20, "huang_rhys_factor": 29.8, "classical_barrier_to_nonradiative_capture_eV": 0.25, "emission_peak_if_radiative_eV": 0.78, "emission_width_at_300_K_eV": 0.43}}, "ground_state": {"method": "r²SCAN+rVV10", "program": "our DFT code", "energy_above_hull_meV_per_atom": 0, "magnetic_order": "none"}, "notes_on_the_results": {"notes": ["VASP then relaxed the perfect cell and five of the defect's structures in DD-RSH-CAM, on the same lattice but without dispersion forces. The perfect cell's atoms hardly moved. The valence-band top is the perfect cell's highest level, moved by r²SCAN's step from its k-point to the true top, and the gap of 2.1 eV is DD-RSH-CAM's by our DFT code. DD-RSH-CAM's share of exact exchange falls from 100% at short range to 16% at long range, which is the inverse of the crystal's electronic permittivity, and is half way between at 0.4 Å.", "With r²SCAN+rVV10, VASP also relaxed the states that are stable or nearly so in a larger supercell, of 96 atoms whose images lie 14.1 Å apart, and corrected them likewise. That changed their energies by +0.02 eV at +2, +0.02 eV at +1, +0.01 eV at 0, +0.02 eV at −1 and +0.04 eV at −2. DD-RSH-CAM wasn't run in that cell, and its energies at those charges are given the same changes.", "As the Fermi level rises through the gap, the defect's charge goes from +2 to +1, then 0, then −2. (+2/+1) lies 0.45 eV above the valence-band top and 1.65 eV below the conduction-band bottom. (+1/0) lies 0.72 eV above the valence-band top and 1.38 eV below the conduction-band bottom. (0/−2) lies 2.06 eV above the valence-band top and 0.05 eV below the conduction-band bottom. It takes more than one electron at once, but there the charge −1 lies 0.03 eV higher, so near that a negative U isn't shown.", "Counting from the valence-band top, the study from r²SCAN+rVV10's energies, in HSE06's gap of 1.6 eV, has (+2/+1) at 0.15 eV; (+1/0) at 0.45 eV; (0/−2) at 1.57 eV. That puts (+2/+1) 1.43 eV, (+1/0) 1.14 eV and (0/−2) 0.02 eV below HSE06's conduction-band bottom.", "At a charge of +2, it has 4 Se at 2.50 to 2.55 Å, where Cd had 4 Se at 2.64 Å. At a charge of +1, with one unpaired electron and 83% of the atoms' spin on two Se, it has 4 Se at 2.51 to 3.03 Å, where Cd had 4 Se at 2.64 Å, and lies 0.5 Å off the site. At a charge of 0, it has 3 Se at 2.52 Å, where Cd had 4 Se at 2.64 Å, and lies 0.9 Å off the site. At a charge of −2, it has 2 Se at 2.45 to 2.96 Å and 2 Cd at 2.73 to 2.77 Å, where Cd had 4 Se at 2.64 Å, and lies 1.9 Å off the site, and one Se atom has moved 1.3 Å away from the defect's site.", "The defect's own relaxation in DD-RSH-CAM gained 0.05 eV at +2, 0.03 eV at +1, 0.02 eV at 0, 0.03 eV at −1 and 0.03 eV at −2.", "At a charge of +1 the defect can capture an electron from the conduction-band bottom, which frees 1.38 eV. The atoms then move, by 4.7 amu^½ Å in mass-weighted distance, and give 0.61 eV to phonons, so the emission peaks at 0.78 eV. Of that relaxation, 0.09 eV is the correction for the cell's size, mostly for the ions' polarisation beyond it. The motion and its forces are only those within the cell. By the forces that set off that motion, the phonons' mean energy is 20 meV, and so the Huang–Rhys factor is 30. That makes the band 0.26 eV wide at half its height in the cold, and 0.43 eV at 300 K. The two states' parabolas cross 0.25 eV up, which is the classical barrier to capture without light. Any error in DD-RSH-CAM's gap passes into these energies. Stiff modes rule the phonons' mean energy, so the Huang–Rhys factor is a lower bound. This hybrid's light wasn't checked against measurement.", "That near the conduction-band bottom, and at so high a charge, (0/−2) may not lie in the gap at all, given the error of the correction for the cell's size.", "Places off the site weren't searched at a charge of +4, and so small an ion may lie lower at one. Only the nearest neighbours are listed, so longer bonds may be left out.", "The remaining notes are on the crystal's structure and ground state.", "At its size, the gap in r²SCAN+rVV10 is typically 20 to 40% too narrow, by our tests, and can be under half the real one."]}, "run_times": {"this_property": ["Our DFT code, r²SCAN DFPT permittivity and Born charges with their ground state (4 atoms, 245 k-points, 700-point k-mesh for the density and further k-points of its own for the field's response): 73 s on 4 vCPUs (AMD EPYC).", "Our DFT code, RPA@r²SCAN dielectric matrix at one q-point with its ground state (4 atoms, 2×2×2 k-mesh, 1,020 empty bands, 150 eV screening cutoff): 9 s on 16 vCPUs (AMD EPYC).", "Our DFT code, DD-RSH-CAM single point (4 atoms, 196 k-points): 21 s on 16 vCPUs (AMD EPYC).", "Our DFT code, r²SCAN single point, 2 runs (4 atoms): 6 s (108 k-points) and 7 s (486 k-points) on 4 vCPUs (AMD EPYC).", "Our DFT code, r²SCAN single point with band energies, 3 runs (4 atoms): from 5 s (108 k-points, bands at 3 k-points) to 8 s (108 k-points, bands at 64 k-points) on 4 vCPUs (AMD EPYC), summing to 20 s.", "Our DFT code, HSE06 single point (4 atoms, 196 k-points): 13 s on 16 vCPUs (AMD EPYC).", "Our DFT code, r²SCAN DFPT Γ-point phonons, permittivity and Born charges with their ground state (4 atoms, 245 k-points, 700-point k-mesh for the density and further k-points of its own for the field's response): 83 s on 4 vCPUs (AMD EPYC).", "pydefect, finite-size charge corrections, 37 runs: 2 to 3 s each on 4 vCPUs (AMD EPYC), summing to 94 s.", "Its runs, timed or not, include those on the perfect crystal, and the semilocal search for the defect's structures."]}}